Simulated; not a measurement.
{"formula": "Rh2NbIn", "space_group": "I4/mmm", "property": "optical response and colour of a metal", "method": {"name": "r²SCAN", "program": "dft", "known_error": "In our tests on 21 metals, its reflectance near 633 nm missed the measured one by 4 percentage points in the median, but by 19 to 28 in copper, TiN and AuAl₂, and in an earlier test by 38 in VN."}, "notes": ["The spectrum is that of independent particles, without local fields or spin–orbit coupling. The free electrons' damping isn't calculated, but taken as 0.1 eV. The transitions between bands are smeared by 0.1 eV, and their lifetimes, which would smooth peaks and dips, are left out.", "A reflectance is a flat surface's at normal incidence, and the colour is that of its mirror reflection in daylight. They and ε are means over polarisations. The film is free-standing and has that mean ε, and the sunlight is AM1.5G. The sphere is far smaller than the wavelength, and a value for a range is a mean over photon energy.", "The lowest plasmon is taken as the first energy at which ε₁ rises through zero with an ε₂ under 2, or under 5 if that zero is sharp. The strongest peak of energy loss can lie far higher. Over 8 eV ε₁ often grazes zero, so the plasmon can be many eV wide, and another zero could have counted. Its energy hasn't been tested against measurement."], "structure": {"cell": {"a": 4.156, "c": 7.426}, "sites": [["Rh", "4d", 0, 0.5, 0.25], ["Nb", "2a", 0, 0, 0], ["In", "2b", 0, 0, 0.5]], "relaxed_in": "r²SCAN", "starting_structure": "a calculated one from the Open Quantum Materials Database"}, "values": {"unscreened_plasma_energy_of_free_electrons_eV": 3.16, "least_unscreened_plasma_energy_over_polarisations_eV": 2.39, "polarisation_of_plasmon_and_onset": "along c", "lowest_plasmon_eV": 13.08, "interband_onset_eV": null, "reflectance_percent": {"450 nm": 56, "550 nm": 53, "633 nm": 53, "650 nm": 53}, "permittivity_at_633_nm": {"ε1": 16, "ε2": 26}, "interband_ε2": {"0.5 eV": 46, "0.75 eV": 29, "1 eV": 25, "1.25 eV": 24, "1.5 eV": 22, "2 eV": 26, "3 eV": 24, "5 eV": 8.5}, "colour_CIELAB": {"L*": 78, "a*": 0, "b*": -2, "C*": 2}, "sunlight_absorbed_by_an_opaque_piece_percent": 45, "daylight_through_a_10_nm_film_percent": 15, "width_of_hyperbolic_range_eV": 0.0, "absorption_of_a_small_sphere_in_water_um2_per_um3": {"400 to 700 nm": 8.2, "700 to 1350 nm": 4.0}, "mean_interband_ε2_from_800_to_2500_nm": 28}, "ground_state": {"method": "r²SCAN", "program": "dft", "energy_above_hull_meV_per_atom": 0, "magnetic_order": "none"}, "notes_on_the_results": {"notes": ["The free electrons' plasma energy is 3.16 eV (2.4 across c and 4.3 along c). The plasmon is given for light polarised along c, where the crystal conducts best. That polarisation's ε₁ first rises through zero at 0.97 eV, but with an ε₂ of 22 that is too damped to count as a plasmon. The lowest zero that is sharp, or has little loss, is the plasmon at 13.08 eV.", "Up to 8 eV, the mean ε₂ of the transitions between bands has a local peak of 31 at 2.5 eV. For light polarised along c, the ε₂ of the transitions between bands is already over 1 at 0.3 eV, the lowest energy that is looked at, so no onset is given. A clear window, in which it stays under 1 just above the plasmon, is looked for only where the plasmon lies under 5 eV.", "At 633 nm, depending on the polarisation, it reflects 55% across c and 50% along c, a contrast of 5 points.", "The absorption of a small sphere of it in water has no strong, clear peak between 0.5 and 5 eV, but rises to 62 μm² per μm³ by 5 eV. The sphere's plasmon needs ε₁ near −3.5 and a small ε₂.", "From 2.96 eV to 3.60 eV, ε₁ is negative for one polarisation and positive for another, and that is the widest of several such stretches. But to count as hyperbolic it has to be larger in size than ε₂ in both, and no such range is 0.05 eV wide. Within that stretch it comes nearest at 3.39 eV, where ε is −3.5 + 20i across c and 4.6 + 27i along c."]}, "run_times": {"this_property": ["r²SCAN single point with independent-particle optics (4 atoms, 972 k-points, 35 empty bands, k·p interpolation between the k-points): 4.5 min on 4 vCPUs (AMD EPYC)."]}}